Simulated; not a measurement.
{"formula": "Sr3Ga3N5", "space_group": "P-1", "property": "lattice thermal conductivity", "of": {"temperature_K": 300}, "method": {"name": "the phonons' Boltzmann equation with three-phonon, four-phonon and isotope scattering, and wave-like tunnelling between branches, on forces from r²SCAN", "program": "The DFT code, phono3py 4.13 and FourPhonon 1.3, with our own scripts for the force constants", "known_error": "In our test of r²SCAN near 300 K on 44 crystals that are bonded in three dimensions, it lay typically 13% above single crystals' measured values and 50% above polycrystals', and one in ten was off by a factor of 2."}, "notes": ["The conductivity is a mean over directions, for the perfect lattice as it is at 0 K, whether or not that survives to this temperature.", "The force constants were fitted to the forces in 142 randomly displaced supercells, with Born charges found by perturbation theory with r²SCAN.", "The strongest bonds set the cubic forces' share, which says little of a loosely held atom.", "The carriers' medians are weighted by the heat that each mode carries, and that of the free path needn't be the product of the other two. These medians follow whichever modes still carry the heat, so more scattering can raise them.", "Branches are counted from the lowest at each wavevector.", "The phonons' mesh has 315 wavevectors, and a listed mode's share of the heat is that of all its equivalent wavevectors together. The modes nearest Γ also stand for the longer waves that the mesh misses, so their shares, and those of the lowest frequencies, depend on the mesh.", "Tunnelling between branches is in the conductivity, and is left out of the shares of the heat and of the medians.", "An element's sites are numbered in the order in which the structure lists them.", "Wavevectors q are in the reciprocal axes of the conventional cell.", "The remaining notes are on the crystal's structure and ground state.", "The gap in r²SCAN is typically 20 to 30% too narrow, by our tests."], "values": {"conductivity_W_per_m_K": 3.7, "conductivity_by_axis_W_per_m_K": {"a": 3.8, "b": 3.4, "c": 4.0}, "principal_conductivities_W_per_m_K": [3.3, 3.4, 4.3], "isotopically_pure_conductivity_W_per_m_K": 3.7, "conductivity_in_100_nm_grains_W_per_m_K": 2.3, "conductivity_by_axis_within_one_100_nm_grain_W_per_m_K": {"a": 2.3, "b": 2.1, "c": 2.5}, "frequency_below_which_heat_is_carried_in_100_nm_grains_cm-1": {"50%": 53, "90%": 192}, "percent_of_heat_by_the_lowest_three_branches_in_100_nm_grains": 60, "lattice_thermal_diffusivity_mm2_per_s": 1.7, "isochoric_heat_capacity_MJ_per_m3_K": 2.2, "heat_carriers": {"median_free_path_nm": 81, "median_speed_km_per_s": 3.0, "median_lifetime_ps": 20, "percent_of_heat_capacity_that_carries_half_the_heat": 0.28}, "frequency_below_which_heat_is_carried_cm-1": {"50%": 45, "90%": 146}, "percent_of_heat_by_frequency_cm-1": {"0 to 25": 14, "25 to 50": 47, "50 to 75": 18, "75 to 100": 6, "100 to 125": 4, "125 to 150": 3, "150 to 175": 3, "175 to 200": 2, "200 to 225": 1, "over 225": 4}, "percent_of_heat_by_branch": {"1": 25, "2": 29, "3": 22, "4": 2, "5": 2, "6": 2, "7 to 66": 18}, "modes_that_carry_the_most_heat": [{"branch": 3, "at": "q = (0, 0, 1/5)", "equivalent_wavevectors": 2, "frequency_cm-1": 47, "speed_km_per_s": 5.7, "lifetime_ps": 24, "percent_of_heat": 3.6}, {"branch": 2, "at": "q = (1/9, 0, 0)", "equivalent_wavevectors": 2, "frequency_cm-1": 20, "speed_km_per_s": 3.4, "lifetime_ps": 78, "percent_of_heat": 3.4}, {"branch": 3, "at": "q = (0, 1/7, 0)", "equivalent_wavevectors": 2, "frequency_cm-1": 40, "speed_km_per_s": 5.4, "lifetime_ps": 27, "percent_of_heat": 3.2}, {"branch": 2, "at": "q = (0, 1/7, 0)", "equivalent_wavevectors": 2, "frequency_cm-1": 25, "speed_km_per_s": 3.7, "lifetime_ps": 57, "percent_of_heat": 3.2}, {"branch": 3, "at": "q = (1/9, 0, 0)", "equivalent_wavevectors": 2, "frequency_cm-1": 36, "speed_km_per_s": 5.4, "lifetime_ps": 29, "percent_of_heat": 3.2}, {"branch": 1, "at": "q = (1/9, 0, −1/5)", "equivalent_wavevectors": 2, "frequency_cm-1": 28, "speed_km_per_s": 3.6, "lifetime_ps": 50, "percent_of_heat": 2.9}, {"branch": 3, "at": "q = (1/9, 0, −1/5)", "equivalent_wavevectors": 2, "frequency_cm-1": 53, "speed_km_per_s": 5.5, "lifetime_ps": 21, "percent_of_heat": 2.8}, {"branch": 3, "at": "q = (0, 1/7, −1/5)", "equivalent_wavevectors": 2, "frequency_cm-1": 51, "speed_km_per_s": 5.4, "lifetime_ps": 20, "percent_of_heat": 2.6}], "heat_capacity_weighted_anharmonic_linewidth_percent_of_frequency": 2.0, "cubic_forces_at_classical_thermal_displacements_percent_of_harmonic": 17, "four_phonon_percent_of_heat_carrying_phonons_scattering": 8, "tunnelling_percent_of_conductivity": 9}, "structure": {"cell": {"a": 5.932, "b": 7.212, "c": 8.684, "alpha": 108.36, "beta": 103.6, "gamma": 95.27}, "sites": [["Sr", "2i", 0.1564, 0.1548, 0.2025], ["Sr", "2i", 0.1682, 0.3623, 0.8733], ["Sr", "2i", 0.3184, 0.911, 0.6087], ["Ga", "2i", 0.2088, 0.455, 0.5686], ["Ga", "2i", 0.3776, 0.6212, 0.2845], ["Ga", "2i", 0.4088, 0.8159, 0.973], ["N", "2i", 0.1139, 0.5525, 0.3816], ["N", "2i", 0.2459, 0.723, 0.11], ["N", "2i", 0.2658, 0.0267, 0.9061], ["N", "2i", 0.3389, 0.2131, 0.5272], ["N", "2i", 0.4553, 0.6095, 0.7771]], "relaxed_in": "r²SCAN", "starting_structure": "a measured one from the Crystallography Open Database"}, "ground_state": {"method": "r²SCAN", "program": "dft", "energy_above_hull_meV_per_atom": 0, "magnetic_order": "none"}, "notes_on_the_results": {"notes": ["The direction of the lowest principal value lies 33° from the normal to b and c.", "The conductivity would be 8% higher without four-phonon scattering, and unchanged in the relaxation-time approximation.", "Our own correction for the longest sound waves, which phono3py's mesh samples poorly, gives 20% of the conductivity.", "The grains' walls are taken to scatter every phonon. The conductivity in grains includes 0.35 W/(m K) of tunnelling, which was calculated again with the walls' scattering added to the modes' widths. The values by axis within one grain include tunnelling.", "Tunnelling isn't calculated again for the mean values without four-phonon scattering and with one isotope of each element, but is held at 0.34 W/(m K).", "By the fitted force constants, the lowest optical mode at Γ is 71 cm⁻¹, with 80% of its kinetic energy on Sr (48% on Sr3 and 20% on Sr1) and 15% on Ga; and the lowest mode of the waves that double the cell, at q = (1/2, 1/2, 0), is 47 cm⁻¹, with 81% of its kinetic energy on Sr (41% on Sr3 and 39% on Sr1) and 13% on Ga. A mode can be low because its atoms are heavy, so these shares needn't show which atom is held most loosely.", "A separate calculation of its harmonic spectrum, by frozen waves, found no imaginary mode at its own wavevectors."]}, "run_times": {"this_property": ["Drawing of randomly displaced supercells: 4 s on 4 vCPUs (Intel Xeon).", "r²SCAN single point, 146 runs: from 19 s (66 atoms, 6 k-points) to 9.5 min (110 atoms, 2×2×2 k-mesh) on 4 vCPUs, summing to 2.7 h.", "r²SCAN DFPT permittivity and Born charges with their ground state (22 atoms, 48 k-points, further k-points of its own for the field's response): 3.3 min on 16 vCPUs (Intel Xeon).", "phono3py and FourPhonon, phonon Boltzmann transport with three-phonon scattering and randomly sampled four-phonon processes, after a fit of force constants to given forces (22 atoms, 315 three-phonon q-points): 17 min on 16 vCPUs (Intel Xeon).", "Together these used 16 vCPU-hours."]}}